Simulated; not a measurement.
{"formula": "Yb3Ir4Ge13", "space_group": "Pm-3n", "property": "Mössbauer parameters", "of": {"nucleus": "193Ir"}, "method": {"name": "r²SCAN", "program": "dft", "known_error": "These runs use the DFT code's usual PAW data, as the ground state did."}, "notes": ["The hyperfine field rests on the calculated magnetic order, leaves out its orbital and dipolar parts, which can be as large, and isn't given as a value. It has hardly been tested at this nucleus, and may be several times off.", "Spin–orbit coupling is left out, which can move the gradients at and beside Yb and Ir. In our tests it moved some heavy elements' by next to nothing, and Bi's in Bi₂Se₃ by over half.", "The gradients are those of the magnetic state, whose order, uneven filling of the orbitals or slight distortion can give a site a gradient or an asymmetry that the structure's symmetry forbids.", "The remaining notes are on the crystal's structure and ground state.", "r²SCAN binds trivalent Yb too weakly, by about 0.6 eV for each Yb atom beyond its usual error, and divalent YbCl₂ by 0.4, in our tests against measurement. It also puts Yb's filled 4f levels too high, which narrows the gap of a compound of divalent Yb or closes it."], "caution": "The crystal's structure or ground state is in some doubt; see the notes after the results.", "values": {"sites": {"Ir": {"isomer_shift_mm_per_s": -0.08, "quadrupole_splitting_mm_per_s": 1.01, "Vzz_1e21_V_per_m2": 6.56, "asymmetry": 0, "Vzz_axis": "along ⟨111⟩", "contact_hyperfine_field_T": null}}}, "structure": {"cell": {"a": 8.984}, "sites": [["Yb", "6c", 0.25, 0, 0.5], ["Ir", "8e", 0.25, 0.25, 0.25], ["Ge", "2a", 0, 0, 0], ["Ge", "24k", 0, 0.1426, 0.3013]], "relaxed_in": "r²SCAN", "starting_structure": "a calculated one from the Materials Project"}, "ground_state": {"method": "r²SCAN", "program": "dft", "energy_above_hull_meV_per_atom": 34, "magnetic_order": "ferromagnetic", "kind_of_order_is_decided_in_this_method": false}, "notes_on_the_results": {"notes": ["The parameters are for atoms at rest. Velocities are for the γ ray of 73 keV. The splitting has the sign of eQVzz, for the ground level's tabulated quadrupole moment Q of +751 mb (Stone, IAEA, INDC(NDS)-0833, 2021).", "At Ir the calculation gives a contact hyperfine field of −3.1 T, counted as positive along the crystal's net spin moment.", "By Löwdin's projections in the DFT code, Ir's d orbitals hold 8.05 electrons, and dxy + dx²−y² − (dxz + dyz)/2 − dz² is +0.14, with z along the axis of Vzz. These counts move charge from anions to cations, so they compare only between sites with like neighbours, and to about 0.03 electron. A positive imbalance makes Vzz more positive, but uneven p orbitals, which aren't counted, often outweigh it.", "The isomer shift is against Ir metal, from the density at the nucleus by a straight line that is fitted to the measured shifts of 7 sites. So few sites make the known error itself unsure, and five of them are complex ions, which we calculated in salts of our own choice.", "The remaining notes are on the crystal's structure and ground state.", "The magnetic order is undecided, since the lowest states are too close to rank with confidence. DFT often gives a metal weak moments that the real one lacks, so this one's may not be real.", "Spin–orbit coupling takes the ground state's density of states at the Fermi level from 0.56 to 0.97 per eV per atom. So large a change may come from a sharp peak, and is then unreliable."]}, "run_times": {"this_property": ["r²SCAN single point with electric field gradients (40 atoms, 128 k-points, spin-polarised): 2.3 min on 16 vCPUs (Intel Xeon).", "r²SCAN single point with electric field gradients on a coarser k-mesh as a check (40 atoms, 5×5×5 k-mesh, spin-polarised): 76 s on 16 vCPUs (Intel Xeon).", "r²SCAN single point (40 atoms, 128 k-points, spin-polarised): 4.5 min on 16 vCPUs (Intel Xeon).", "Together these used 2.1 vCPU-hours."]}}